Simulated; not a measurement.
{"formula": "SnGe2Se3", "space_group": "P2_1/m", "property": "spin–orbit splittings at the band edges", "method": {"name": "r²SCAN with spin–orbit coupling", "program": "dft", "known_error": "In our tests on 11 semiconductors with no atom heavier than tellurium, r²SCAN's split-off energies were typically 5% under the measured ones (in Carrier and Wei, arXiv:cond-mat/0403409), while its gaps are usually too narrow, and its spin splittings have had only one test against measurement (Sakano et al., arXiv:1205.3005)."}, "notes": ["The bands, and so the gap, were made self-consistent with spin–orbit coupling, with no atom moved.", "The crystal has an inversion, which with time reversal keeps every level twofold, so no band's spins are split.", "Coordinates of k are in the reciprocal axes of the conventional cell."], "caution": "The crystal's structure or ground state is in some doubt; see the notes after the results.", "structure": {"cell": {"a": 5.994, "b": 3.923, "c": 12.613, "beta": 81.78}, "sites": [["Sn", "2e", 0.0929, 0.25, 0.2585], ["Ge", "2e", 0.3339, 0.25, 0.9156], ["Ge", "2e", 0.3001, 0.25, 0.5908], ["Se", "2e", 0.5659, 0.25, 0.2195], ["Se", "2e", 0.7288, 0.25, 0.5422], ["Se", "2e", 0.9146, 0.25, 0.8932]], "relaxed_in": "r²SCAN+rVV10", "starting_structure": "a calculated one from the Alexandria database"}, "values": {"r²SCAN_gap_without_the_coupling_eV": 0.62, "r²SCAN_gap_with_the_coupling_eV": 0.6, "valence_top_at": "near k = (0.27, 0, −0.33)", "conduction_bottom_at": "near k = (0.5, 0.43, 0)", "valence_spin_splitting_meV": 0, "valence_spin_splitting_coefficient_α_eV_Å": 0, "conduction_spin_splitting_meV": 0, "conduction_spin_splitting_coefficient_α_eV_Å": 0}, "ground_state": {"method": "r²SCAN+rVV10", "program": "dft", "energy_above_hull_meV_per_atom": 42, "magnetic_order": "none"}, "notes_on_the_results": {"notes": ["Without the coupling, neither edge is a threefold level that lies clear of the other bands, so no split-off energy is given.", "The remaining notes are on the crystal's structure and ground state.", "The crystal's relaxation moved far from the starting structure.", "At its size, the gap in r²SCAN+rVV10 is typically 20 to 40% too narrow, by our tests, and can be under half the real one."]}, "run_times": {"this_property": ["r²SCAN single point, 2 runs (12 atoms): 16 s (36 k-points) and 37 s (140 k-points) on 4 vCPUs (Intel Xeon).", "r²SCAN single point with band energies, 3 runs (12 atoms, 80 k-points): from 8 s (bands at 149 k-points) to 10 s (bands at 54 k-points) on 16 vCPUs, summing to 26 s.", "r²SCAN single point with band energies, 2 runs (12 atoms, 80 k-points): 24 s (bands at 10 k-points) and 34 s (bands at 17 k-points) on 4 vCPUs (Intel Xeon).", "r²SCAN+SOC single point with band energies (12 atoms, 60 k-points, with a search for the band edges over many further k-points): 16 s on 16 vCPUs (AMD EPYC).", "Together these used 19 vCPU-minutes."]}}